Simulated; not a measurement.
{"formula": "SrTb2Se4", "space_group": "Pnma", "property": "refractive index and optical absorption", "method": {"name": "r²SCAN+rVV10 by independent particles, moved to HSE06's gap, without excitons, local fields, phonons or spin–orbit coupling", "program": "our DFT code", "known_error": "We have no test with 4f electrons held in the core, and in our tests on 54 other crystals with direct gaps over 1.2 eV, it missed the refractive index measured below the gap by 3% on average."}, "notes": ["The 4f electrons of Tb are held in the core, so every transition from or to them is missing, and the real crystal can absorb light below these onsets.", "The onsets share the error of HSE06's gap. In our tests on six semiconductors with 4f electrons in the core, HSE06's gap was narrower than the measured one, mostly an edge of absorption, by 0.35 eV on average and by up to 0.6.", "The remaining notes are on the crystal's structure and ground state.", "Tb is calculated as trivalent, with its 4f electrons held in the core, so their moment and levels are left out. Its PAW file is pslibrary's, regenerated with an added f projector that was set by agreement with VASP.", "The gap in r²SCAN+rVV10 is typically 20 to 30% too narrow, by our tests."], "caution": "The crystal's structure or ground state is in some doubt; see the notes after the results.", "values": {"refractive_index_at_long_wavelengths": 2.51, "electronic_permittivity": 6.31, "refractive_index_at_589_nm": 2.71, "refractive_index_at_589_nm_by_polarisation": {"along a": 2.66, "along b": 2.74, "along c": 2.73}, "birefringence_at_long_wavelengths": 0.057, "birefringence_at_589_nm": 0.078, "abbe_number": null, "onset_of_direct_absorption_at_1_per_μm_eV": 2.83, "onset_above_band_gap_eV": 0.71, "onset_of_direct_absorption_at_10_per_μm_eV": 3.46, "direct_absorption_at_589_nm_per_μm": 0, "efficiency_of_an_ideal_solar_cell_0.5_μm_thick_by_direct_absorption_percent": 6.8}, "structure": {"cell": {"a": 12.512, "b": 4.137, "c": 14.929}, "sites": [["Sr", "4c", 0.2418, 0.25, 0.1642], ["Tb", "4c", 0.0665, 0.25, 0.3901], ["Tb", "4c", 0.0817, 0.25, 0.9012], ["Se", "4c", 0.0887, 0.25, 0.5791], ["Se", "4c", 0.2929, 0.25, 0.8252], ["Se", "4c", 0.368, 0.25, 0.5291], ["Se", "4c", 0.4761, 0.25, 0.2841]], "relaxed_in": "r²SCAN+rVV10", "starting_structure": "a calculated one from the Materials Project"}, "ground_state": {"method": "r²SCAN+rVV10", "program": "our DFT code", "energy_above_hull_meV_per_atom": 0, "magnetic_order_without_4f_moments": "none"}, "notes_on_the_results": {"notes": ["Every transition is moved up by 0.41 eV, which makes the least direct gap 2.12 eV, as in HSE06. That is also its band gap.", "The transition across r²SCAN+rVV10's least direct gap, at Γ, is forbidden or nearly so: its Kane energy 2|p|²/m is under 0.01 eV. The first transition at that point whose mean Kane energy is 1 eV or more lies 0.92 eV higher.", "Direct absorption that is under 1 per μm, but can still matter in a thick piece, begins at the least direct gap of 2.12 eV.", "Some polarisation reaches 1 per μm at 2.64 eV, and at 2.95 eV all of them do, a spread of 0.32 eV. By axis, it is first reached at 2.84 eV along a, 2.95 eV along b and 2.64 eV along c.", "Up to 9 eV, the mean ε₂, smoothed by 0.1 eV, has peaks of 9.7 at 4.1 eV and 8.9 at 6.5 eV.", "The mean index rises by 0.1894 from 656 to 486 nm, for an Abbe number of 9.0, which doesn't count, since the crystal absorbs at or near those wavelengths.", "Sunlight (AM1.5G) offers 12.1 mA/cm² above the band gap of 2.12 eV, of which a film 500 nm thick on a mirror, with no reflection at its front, absorbs 4.1. With only the radiative loss of a perfect absorber with that gap, a film's efficiency would be 6.8%.", "The remaining notes are on the crystal's structure and ground state.", "Learned potentials relaxed some other structures of this formula and put them higher, and DFT didn't calculate them, so one may still be lower."]}, "run_times": {"this_property": ["Our DFT code, HSE06 single point with band energies (28 atoms, 12 k-points, bands at 4 k-points): 9.2 min on 32 vCPUs (Intel Xeon).", "Our DFT code, r²SCAN+rVV10 single point with independent-particle optics (28 atoms, 24 k-points, 389 bands, k·p interpolation between the k-points): 2.1 min on 16 vCPUs (AMD EPYC).", "Our DFT code, r²SCAN+rVV10 single point with independent-particle optics (28 atoms, 24 k-points, 1 k-point for the optics, 111 empty bands): 39 s on 16 vCPUs (AMD EPYC).", "Together these used 5.6 vCPU-hours."]}}